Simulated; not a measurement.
{"formula": "MnZrO4", "space_group": "P2/c", "property": "band gap", "method": {"name": "HSE06, without phonons or spin–orbit coupling", "program": "dft", "known_error": "In our tests on 44 magnetic insulators of 3d metals, HSE06 missed the measured gap, mostly an edge of absorption, by 0.7 eV on average, and was usually too wide."}, "notes": ["Whether the gap is direct is judged in the zone of the magnetic cell, which is twice as large as the crystal's primitive cell and folds its bands.", "Excitations within a partly filled d shell can absorb light far below this gap.", "The remaining notes are on the crystal's structure and ground state.", "r²SCAN+U can choose the wrong magnetic order, or give one to a crystal that really has none."], "structure": {"cell": {"a": 4.779, "b": 5.204, "c": 5.04, "beta": 98.84}, "sites": [["Mn", "2e", 0, 0.1634, 0.25], ["Zr", "2f", 0.5, 0.719, 0.25], ["O", "4g", 0.2313, 0.0794, 0.9832], ["O", "4g", 0.2571, 0.4055, 0.402]], "relaxed_in": "r²SCAN+U (U = 1.7 eV on Mn)", "starting_structure": "a calculated one from the Alexandria database"}, "values": {"band_gap_eV": 3.11, "gap_type": "indirect", "least_direct_gap_eV": 3.33, "sizes_of_the_largest_moments_within_atomic_spheres_μB": {"Mn": 2.55}}, "ground_state": {"method": "r²SCAN+U", "program": "dft", "energy_above_hull_meV_per_atom": 44, "band_gap_eV": 1.92, "magnetic_order": "antiferromagnetic"}, "run_times": {"this_property": ["HSE06 single point with band energies (24 atoms, 36 k-points, bands at 6 k-points, spin-polarised): 70 s on 16 vCPUs (AMD EPYC)."]}}